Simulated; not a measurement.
{"formula": "AgSbS2", "space_group": "C2/c", "property": "Seebeck coefficient against doping and temperature", "of": {"carriers": "holes"}, "method": {"name": "Boltzmann equation at a constant relaxation time, on r²SCAN's bands with spin–orbit coupling", "program": "The DFT code and BoltzTraP2 26.3.1", "known_error": "In our only tests with gaps over 1 eV in r²SCAN, on three oxides and TiCoSb, whose gaps reach 2.2 eV, it fell short of all 14 measured coefficients, typically by a third. Our checks add no k-points between the lines that a note describes, so a value can occasionally be off by several times what they show, above all where many bands cross near an edge, as in a supercell."}, "notes": ["Each mass is that of one parabolic band with as many holes and the same conductivity or Seebeck coefficient.", "The values without an axis are for grains of all orientations side by side. In so low a symmetry the axes are the conductivity's principal ones, which are found anew at each doping and temperature.", "While one sign of carrier conducts, the coefficient depends on how the relaxation time changes with energy, and not on its length. The second set of values has scattering in proportion to the density of states, which in doped crystals missed measurements by more, nearly always falling short, and sometimes had the wrong sign.", "Doping only moves the Fermi level in the static crystal's bands, which is crude at 10²¹ per cm³. Phonon drag and polarons are left out, and whether the crystal can be so doped or so heated isn't calculated.", "The remaining notes are on the crystal's structure and ground state.", "r²SCAN puts Cu's and Ag's filled d levels too high, so such a compound's gap is typically 0.6 to 1.1 eV too narrow, and can close."], "caution": "Some of these results are doubtful; see the notes after them.", "values": {"net_doping_per_cm3": [1e+18, 1e+19, 1e+20, 1e+21], "seebeck_coefficient_microvolt_per_K": {"300 K": [645, 448, 261, 109], "600 K": [746, 548, 351, 163], "900 K": [783, 586, 388, 193]}, "seebeck_coefficient_with_scattering_by_density_of_states_microvolt_per_K": {"300 K": [552, 354, 167, 54], "600 K": [674, 476, 283, 122], "900 K": [734, 544, 348, 168]}, "seebeck_coefficient_by_axis_microvolt_per_K": {"best conducting": {"300 K": [613, 416, 295, 133], "600 K": [774, 575, 377, 182], "900 K": [801, 604, 405, 206]}, "second": {"300 K": [680, 482, 228, 83], "600 K": [715, 517, 321, 138], "900 K": [757, 562, 365, 172]}, "third": {"300 K": [647, 449, 256, 87], "600 K": [726, 528, 331, 143], "900 K": [767, 570, 372, 178]}}, "conductivity_over_relaxation_time_1e18_per_ohm_m_s": {"300 K": [0.019, 0.19, 1.9, 15], "600 K": [0.015, 0.15, 1.4, 13], "900 K": [0.012, 0.12, 1.2, 11]}, "conductivity_over_relaxation_time_by_axis_1e18_per_ohm_m_s": {"best conducting": {"300 K": [0.024, 0.23, 2.2, 24], "600 K": [0.022, 0.22, 2.2, 21], "900 K": [0.02, 0.2, 2.0, 19]}, "second": {"300 K": [0.022, 0.22, 2.1, 14], "600 K": [0.014, 0.14, 1.3, 10], "900 K": [0.0098, 0.098, 0.96, 8.2]}, "third": {"300 K": [0.013, 0.13, 1.2, 9.0], "600 K": [0.0088, 0.087, 0.85, 6.9], "900 K": [0.0066, 0.066, 0.65, 5.6]}}, "undoped_seebeck_coefficient_microvolt_per_K": {"900 K": -347}, "undoped_seebeck_coefficient_with_scattering_by_density_of_states_microvolt_per_K": {"900 K": -770}, "undoped_seebeck_coefficient_by_axis_microvolt_per_K": {"best conducting": {"900 K": null}, "second": {"900 K": null}, "third": {"900 K": 342}}, "undoped_conductivity_over_relaxation_time_1e18_per_ohm_m_s": {"900 K": 0.00075}, "undoped_conductivity_over_relaxation_time_by_axis_1e18_per_ohm_m_s": {"best conducting": {"900 K": 0.001}, "second": {"900 K": 0.001}, "third": {"900 K": 0.00024}}, "undoped_carriers_of_each_sign_per_cm3": {"900 K": 1.9e+16}, "fermi_level_below_the_valence_band_top_eV": {"300 K": [-0.12, -0.06, 0.0, 0.09], "600 K": [-0.32, -0.2, -0.08, 0.06], "900 K": [-0.54, -0.36, -0.18, 0.02]}, "conductivity_mass_in_electron_masses": {"300 K": [1.4, 1.5, 1.5, 1.8], "600 K": [1.9, 1.9, 2.0, 2.2], "900 K": [2.3, 2.3, 2.4, 2.6]}, "seebeck_mass_in_electron_masses": {"300 K": [3.2, 3.3, 3.4, 4.0], "600 K": [3.5, 3.5, 3.5, 3.5], "900 K": [3.2, 3.2, 3.2, 3.0]}, "highest_power_factor_over_relaxation_time_1e10_W_per_m_K2_s": {"300 K": 19, "600 K": 34, "900 K": 41}, "doping_at_that_power_factor_per_cm3": {"300 K": 6e+20, "600 K": 9e+20, "900 K": 1e+21}, "seebeck_coefficient_at_that_power_factor_microvolt_per_K": {"300 K": 137, "600 K": 175, "900 K": 193}, "gap_of_these_bands_eV": 1.57}, "structure": {"cell": {"a": 12.797, "b": 4.626, "c": 13.273, "beta": 98.65}, "sites": [["Ag", "4a", 0, 0, 0], ["Ag", "4e", 0, 0.4914, 0.25], ["Sb", "8f", 0.2452, 0.0246, 0.8723], ["S", "8f", 0.1088, 0.3074, 0.4142], ["S", "8f", 0.1439, 0.1524, 0.699]], "relaxed_in": "r²SCAN", "starting_structure": "a calculated one from the Materials Project"}, "ground_state": {"method": "r²SCAN", "program": "dft", "energy_above_hull_meV_per_atom": 0, "magnetic_order": "none"}, "notes_on_the_results": {"notes": ["The bands have a gap of 1.57 eV, against a gap of 1.60 eV without spin–orbit coupling.", "The sums count the calculated bands' states within 1.2 eV of the band edges, with BoltzTraP2's limit on the Fermi function's argument (fd._FD_XMAX) set to 60. For the second set, our script finds the mean squared velocity at each energy in bins of 0.005 meV, on up to eight randomly shifted k-meshes.", "BoltzTraP2 interpolated the bands from 1,587 k-points that symmetry leaves distinct, and misses further points near the edges by about 1 meV. The crystal's lattice planes lie up to 13.1 Å apart, so each k-point near a band edge was put on a line of 16 across the zone, at right angles to those planes. As a check, the sums were repeated with lines of half as many, and with a Fourier series that is smoother from one line to the next, each time with other random shifts. That changes the given tables of Seebeck coefficients and conductivities by 3% or less, with a coefficient's size taken as at least 86 μV/K and at most 500. Any that it changes by over 5%, or doesn't give, is null, as is an axis's coefficient wherever its conductivity is. So is any mass or power factor that rests on one, or itself changes by over 10%, or whose best doping isn't settled.", "The undoped values hang on the gap, and the coefficient above all on the assumption that electrons and holes have the same relaxation time. At 900 K they hold only for a perfect crystal, since a real one's defects can outnumber so few carriers. At 300 and 600 K so few carriers cross the gap that they aren't given.", "The highest power factor is sought among the dopings of 10¹⁷ to 10²¹ per cm³ that give the coefficient the carriers' own sign, and leave the Fermi level within 0.5 eV of the gap. At 900 K it is still rising at one of those limits.", "The remaining notes are on the crystal's structure and ground state.", "The crystal's relaxation began in space group Cc with 16 atoms in the primitive cell, and ended within 0.03 Å of the higher symmetry of space group C2/c.", "Learned potentials relaxed some other structures of this formula and put them higher, and DFT didn't calculate them, so one may still be lower."]}, "run_times": {"this_property": ["r²SCAN+SOC single point with band energies, 3 runs (16 atoms, 30 k-points): from 49 s (bands at 35 k-points) to 3.7 min (bands at 205 k-points) on 16 vCPUs (AMD EPYC), summing to 6.8 min.", "r²SCAN+SOC single point with band energies, 6 runs (16 atoms, 30 k-points): from 4.5 min to 10 min (both of those: bands at 208 k-points) on 16 vCPUs (Intel Xeon), summing to 39 min.", "BoltzTraP2, band interpolation and Boltzmann transport, 3 runs (16 atoms, 15 bands): from 21 s (799 irreducible k-points) to 53 s (1,587 irreducible k-points) on 4 vCPUs (AMD EPYC), summing to 2.1 min.", "Together these used 12 vCPU-hours."]}}